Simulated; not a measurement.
{"film": "amorphous Ga–Zn oxide (Ga:Zn = 5:1)", "defect": "one H in an oxygen vacancy", "method": "Plane-wave PAW DFT in VASP 6.6.1, with the potentials In_d, Ga_d_GW, Zn, O and H, at 450 eV, in a periodic amorphous cell of about 72 metal atoms, made self-consistent at the one k-point (¼, ¼, ¼). Each run begins with a rough one in PBEsol, which in a charged cell gives a BRMIX warning, as it starts from neutral atoms. Every run is a single point at a structure that r²SCAN relaxed in our DFT code, in a cell that a learned potential had quenched. A defect's structure is a minimum from a search about one site. It needn't be the lowest there, nor its charge the stable one. The cell has one defect for about 100 O, and a uniform background cancels any charge. Its O are matched to the perfect film's by the least movement, which also names any vacant site, and a distance from the defect is from the nearest of that site and its H. r²SCAN and LAK are meta-GGAs, and HSE06 is a screened hybrid. A hyperfine coupling, as ESR or ENDOR sees it, is between the cell's one unpaired electron and a nucleus, with the atoms at rest, scalar relativity and no spin–orbit coupling. It has an isotropic (Fermi contact) part and a dipolar one, and its principal values include both. The core's polarisation is included for O, and left out for the metals. The nuclear g-factors are 5.586 for ¹H, −0.758 for ¹⁷O, 1.231 for ¹¹⁵In, 1.344 for ⁶⁹Ga and 0.350 for ⁶⁷Zn, from PySCF's table. An atom's spin is that within its own sphere, so the atoms' spins add up to less than one, and H's small sphere holds only about 37% of a neutral H atom's. The spread is the share of the atoms over which the spin lies, by the participation ratio of their spins' sizes. The pattern's standard deviation is that in field of all the ESR lines together, resolved splittings included, from the couplings of all the cell's In, Ga and H, taken as those isotopes, over all directions, at a g of 2 and in a much greater field. It isn't one line's width, and where one nucleus gives most of it, ESR may see separate lines. In, Ga and Zn count as bonded to O within 2.65, 2.35 and 2.5 Å, and to H within 2.45, 2.2 and 2.25, and H to O within 1.3.", "film's_making": "The film is modelled by 8 cubic, periodic and stoichiometric cells of 174 atoms, with no surface and no hydrogen of their own. A learned potential cooled each from a melt, at 10 K/ps from 1,900 to 700 K, at no pressure. r²SCAN relaxed the cells to zero pressure, though a cube keeps a shear stress of about 1 GPa, and aged them: it put a vacancy (neutral, and +2) or a proton at each O, or a hydride beside each metal atom, relaxed, undid that and relaxed again, and kept any form that was over 0.04 eV lower with no O–O or metal–metal bond. A wider search can still find lower ones. A sputtered or ALD film isn't made so, and its structure may differ.", "known_errors": "Such a form is almost never the stable one, and many sites have none. Of about 2,100, 99% lay over the mean of the two neighbouring charges in HSE06, and a neutral H atom by 1.7 to 3.2 eV. In eight small radicals in r²SCAN, each element's largest principal values were on average within 3% of those of PySCF with all electrons. In another, whose spin lies in a p orbital of O, r²SCAN's isotropic part there was 50% too large, and HSE06's 4%. At a Zn with spin in its d shell, the core's term that is left out can exceed the isotropic coupling. In six defects' cells in r²SCAN, four k-points moved the largest isotropic coupling by at most 3%, though in three the gap closed, so a larger cell, which wasn't tried, might not hold the electron so. LAK's and HSE06's values are at r²SCAN's structure, and would differ at their own. No second code has repeated a film.", "lab_check": "Against the largest principal values at ten nuclei, of interstitial Zn in ZnSe, H in CaF₂, muonium in MgO and the radicals ZnH, GaO and InO, HSE06's median miss was 5%, with eight within 30%, which passes our bars of 15% and three quarters. r²SCAN's was 5%, and LAK's 6%. But the only Ga and In among them, in GaO and InO, were 46 and 68% too small in HSE06, 30 and 44% in r²SCAN, and 10 and 12% in LAK. We found no measured coupling of a vacancy, or in a film.", "series": "Hyperfine couplings: single H atoms in oxygen vacancies in amorphous Ga–Zn oxide (Ga:Zn = 5:1)", "cell": {"name": "cell 5, site 85, from a later search", "atoms_with_no_defect": "Ga60 Zn12 O102", "side_Å": 12.83, "film's_density_g/cm³": 5.2}, "charge": "0", "hydrogen_is": "H on metal", "metals_about_the_vacant_site_in_the_perfect_film": "Ga3Zn", "atoms_within_4_Å_of_the_defect_or_described_below,_by_their_numbers_in_this_cell,_xyz_in_Å": "the vacant site: -0.25 -0.49 0.28; H 173: 0.00 0.00 0.00; Ga 29: -0.04 -1.60 -0.83; Ga 1: -0.89 1.23 -0.57; Ga 24: -1.25 -1.52 1.58; O 134: 1.49 -2.16 0.01; O 88: 0.80 2.39 0.08; Zn 60: 2.01 -0.74 1.49; O 168: 0.18 -1.32 2.73; O 141: -0.44 -0.91 -2.47; O 138: -2.47 -0.18 1.91; O 93: -1.79 2.00 0.90; O 105: -2.64 0.40 -0.98; O 127: 2.86 0.19 -0.45; O 114: -0.42 1.89 -2.23; O 163: -1.05 -3.21 -0.90; Ga 5: 2.55 1.94 -0.41; O 164: 1.98 1.11 2.41; O 83: -2.33 -3.02 1.35; Zn 67: 0.80 2.66 2.08; Ga 59: -3.45 0.90 0.60; Ga 42: -1.98 1.21 3.07; Ga 21: -2.92 -3.02 -0.52; Ga 18: 0.52 3.49 -1.59; Ga 58: -0.58 0.89 -3.78; Ga 34: -0.10 -0.87 4.49", "electrons": "one more than O²⁻, OH⁻, H⁻ and H₂ need", "spin's_spread": {"r²SCAN": 0.039, "LAK": 0.038, "HSE06": 0.036}, "atom_with_the_most_spin_in_its_sphere": {"r²SCAN": "Ga 24", "LAK": "Ga 24", "HSE06": "Ga 24"}, "nuclei,_which_are_any_H_and_the_atoms_with_the_most_spin_or_contact_density": [{"nucleus": "¹H of atom 173", "neighbours_(and_how_many_O_each_metal_has)": "Ga at 1.62 Å (4 O), Ga at 1.80 Å (3 O); nearest O at 2.52 and 2.63 Å", "spin_in_s,_p_and_d": {"r²SCAN": "0.030 0.003 0.000", "LAK": "0.028 0.003 0.000", "HSE06": "0.029 0.003 0.000"}, "isotropic_coupling_MHz": {"r²SCAN": 123, "LAK": 113, "HSE06": 114}, "principal_values_MHz": {"r²SCAN": [115, 118, 138], "LAK": [104, 107, 128], "HSE06": [104, 108, 129]}}, {"nucleus": "⁶⁹Ga of atom 24", "neighbours": "O at 1.84, 1.84 and 1.86 Å; nearest metal Ga at 2.70 Å", "from_the_defect_Å": 1.93, "in_the_perfect_film": "O at 1.82, 1.83, 1.85 and 1.90 Å; nearest metal Ga at 3.08 Å", "moved_from_there_Å": 0.21, "spin_in_s,_p_and_d": {"r²SCAN": "0.105 0.113 0.014", "LAK": "0.109 0.118 0.013", "HSE06": "0.107 0.117 0.016"}, "isotropic_coupling_MHz": {"r²SCAN": 2061, "LAK": 2125, "HSE06": 2054}, "principal_values_MHz": {"r²SCAN": [1984, 1988, 2210], "LAK": [2042, 2046, 2287], "HSE06": [1974, 1978, 2208]}}, {"nucleus": "⁶⁹Ga of atom 29", "neighbours": "O at 1.82, 1.84 and 1.90 Å; H at 1.80 Å; nearest metal Ga at 2.70 Å", "from_the_defect_Å": 1.58, "in_the_perfect_film": "O at 1.80, 1.82, 1.89 and 1.89 Å; nearest metal Ga at 2.96 Å", "moved_from_there_Å": 0.37, "spin_in_s,_p_and_d": {"r²SCAN": "0.022 0.040 0.019", "LAK": "0.021 0.041 0.019", "HSE06": "0.023 0.044 0.020"}, "isotropic_coupling_MHz": {"r²SCAN": 430, "LAK": 378, "HSE06": 438}, "principal_values_MHz": {"r²SCAN": [395, 397, 499], "LAK": [340, 342, 452], "HSE06": [402, 403, 510]}}, {"nucleus": "¹⁷O of atom 163", "neighbours_(and_how_many_O_each_metal_has)": "Ga at 1.86 Å (4 O), Ga at 1.90 Å (3 O), Ga at 1.92 Å (5 O)", "from_the_defect_Å": 3.07, "in_the_perfect_film": "Ga at 1.87 Å (4 O), Ga at 1.89 Å (4 O), Ga at 1.92 Å (5 O)", "moved_from_there_Å": 0.08, "spin_in_s,_p_and_d": {"r²SCAN": "0.007 0.072 0.000", "LAK": "0.007 0.073 0.000", "HSE06": "0.007 0.069 0.000"}, "isotropic_coupling_MHz": {"r²SCAN": -61.3, "LAK": -62.5, "HSE06": -60.7}, "principal_values_MHz": {"r²SCAN": [-46.3, -46.8, -90.9], "LAK": [-48.2, -48.9, -90.3], "HSE06": [-46.2, -46.3, -89.6]}}, {"nucleus": "⁶⁹Ga of atom 1", "neighbours": "O at 1.85, 1.88, 1.98 and 2.16 Å; H at 1.62 Å; nearest metal Ga at 2.83 Å", "from_the_defect_Å": 1.62, "in_the_perfect_film": "O at 1.87, 1.88, 1.91, 1.99 and 2.07 Å; nearest metal Ga at 2.84 Å", "moved_from_there_Å": 0.15, "spin_in_s,_p_and_d": {"r²SCAN": "0.022 0.030 0.005", "LAK": "0.022 0.029 0.004", "HSE06": "0.022 0.030 0.005"}, "isotropic_coupling_MHz": {"r²SCAN": 438, "LAK": 411, "HSE06": 423}, "principal_values_MHz": {"r²SCAN": [417, 418, 479], "LAK": [391, 391, 451], "HSE06": [403, 403, 464]}}, {"nucleus": "¹⁷O of atom 83", "neighbours_(and_how_many_O_each_metal_has)": "Ga at 1.86 Å (3 O), Ga at 1.88 Å (5 O), Ga at 1.96 Å (5 O)", "from_the_defect_Å": 3.44, "in_the_perfect_film": "Ga at 1.85 Å (4 O), Ga at 1.91 Å (5 O), Ga at 1.95 Å (5 O)", "moved_from_there_Å": 0.19, "spin_in_s,_p_and_d": {"r²SCAN": "0.007 0.045 0.000", "LAK": "0.007 0.047 0.000", "HSE06": "0.008 0.043 0.000"}, "isotropic_coupling_MHz": {"r²SCAN": -69.2, "LAK": -68.6, "HSE06": -67.9}, "principal_values_MHz": {"r²SCAN": [-59.7, -60.0, -88.1], "LAK": [-59.2, -59.7, -86.8], "HSE06": [-58.2, -58.9, -86.7]}}, {"nucleus": "⁶⁹Ga of atom 34", "neighbours": "O at 1.80, 1.83, 1.85 and 1.86 Å; nearest metal Ga at 3.12 Å", "from_the_defect_Å": 4.22, "in_the_perfect_film": "O at 1.81, 1.83, 1.84 and 1.86 Å; nearest metal Ga at 3.11 Å", "moved_from_there_Å": 0.15, "spin_in_s,_p_and_d": {"r²SCAN": "0.005 0.004 0.001", "LAK": "0.005 0.004 0.001", "HSE06": "0.005 0.004 0.001"}, "isotropic_coupling_MHz": {"r²SCAN": 109, "LAK": 99, "HSE06": 93}, "principal_values_MHz": {"r²SCAN": [105, 106, 115], "LAK": [96, 96, 105], "HSE06": [90, 91, 99]}}], "ESR_pattern's_standard_deviation_mT": {"whole": {"r²SCAN": 86.2, "LAK": 88.1, "HSE06": 85.9}, "without_the_nucleus_that_adds_most": {"r²SCAN": 25.4, "LAK": 23.1, "HSE06": 25.0}}, "run_times": ["r²SCAN single point with spin, and hyperfine couplings, in VASP (174 atoms): 1,561 s on 16 vCPUs (Intel Xeon).", "LAK single point with spin, and hyperfine couplings, in VASP (174 atoms): 2,237 s on 16 vCPUs (AMD EPYC).", "HSE06 single point with spin, and hyperfine couplings, in VASP (174 atoms): 3,994 s on 32 vCPUs (AMD EPYC)."]}